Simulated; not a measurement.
{"formula": "CrAl5", "space_group": "R-3c", "property": "electric field gradients and quadrupole couplings", "method": {"name": "r²SCAN", "program": "dft", "known_error": "In our tests on 74 crystals, none a known magnet or with a U, 83 quadrupole couplings lay typically 10% from the measured ones, but small ones can be far off, and in four salts with nearly degenerate d orbitals Fe's Mössbauer splittings were mostly 1.6 to 3 times too large."}, "notes": ["The gradients are for atoms at rest. Vzz is the tensor's principal value of largest size. A coupling is the size of eQVzz/h, for the isotope's tabulated quadrupole moment Q (Stone, IAEA, INDC(NDS)-0833, 2021). A site's number counts its element's sites in the structure's order.", "The gradients are those of the magnetic state, whose order, uneven filling of the orbitals or slight distortion can give a site a gradient or an asymmetry that the structure's symmetry forbids. Where it makes a site's atoms differ, the largest is given. An NQR line leaves out the hyperfine field of that order, which would split it.", "The remaining notes are on the crystal's structure and ground state.", "r²SCAN puts the magnetic metals Cr, Fe and Co too low in energy beside many of their compounds, so one that has been made can seem unstable, most of all where that element is among its competing phases.", "r²SCAN can give a metal moments that are too large, or that the real one lacks, and can choose the wrong order."], "caution": "Some of these results are doubtful; see the notes after them.", "structure": {"cell": {"a": 4.834, "c": 26.26}, "sites": [["Cr", "6b", 0, 0, 0], ["Al", "12c", 0, 0, 0.1684], ["Al", "18e", 0.3435, 0, 0.25]], "relaxed_in": "r²SCAN", "starting_structure": "a guess, made by putting other elements into another crystal's structure, and relaxing or resizing it with learned potentials"}, "values": {"sites": {"Cr": {"Vzz_1e21_V_per_m2": 2.0, "asymmetry": 0.0, "isotope": "53Cr", "quadrupole_coupling_size_MHz": 7.26, "highest_NQR_line_MHz": 3.63}, "Al1": {"Vzz_1e21_V_per_m2": 0.9, "asymmetry": 0.0, "Vzz_axis": "along c", "isotope": "27Al", "quadrupole_coupling_size_MHz": 3.2, "highest_NQR_line_MHz": 0.959}, "Al2": {"Vzz_1e21_V_per_m2": -2.22, "asymmetry": 0.28, "Vzz_axis": "at 16° to its shortest bond (to Cr)", "isotope": "27Al", "quadrupole_coupling_size_MHz": 7.88, "highest_NQR_line_MHz": 2.33}}}, "ground_state": {"method": "r²SCAN", "program": "dft", "energy_above_hull_meV_per_atom": 50, "magnetic_order": "antiferromagnetic"}, "notes_on_the_results": {"notes": ["By Löwdin's projections, Al1's p orbital along the axis of Vzz holds 0.66 electrons, and the two across it 0.76 each on average; Al2's p orbital along the axis of Vzz holds 0.81 electrons, and the two across it 0.66 each on average. These counts move charge from anions to cations, so they compare only between sites with like neighbours, and to about 0.03 electron. In our tests an imbalance of under 0.2 electron followed the gradient poorly.", "At Cr, a coarser mesh of k-points may change the gradient by up to a quarter, or by 0.04 × 10²¹ V/m² where it is small."]}, "run_times": {"this_property": ["r²SCAN single point with electric field gradients, 2 runs (12 atoms, spin-polarised): 14 s (500 k-points) and 31 s (1,323 k-points) on 16 vCPUs (AMD EPYC).", "r²SCAN single point (12 atoms, 500 k-points, spin-polarised): 14 s on 16 vCPUs (AMD EPYC).", "Together these used 16 vCPU-minutes."]}}